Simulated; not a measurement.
{"formula": "HfTiAg2", "space_group": "P4mm", "property": "relaxed structure and formation energy", "method": {"name": "r²SCAN", "program": "dft", "known_error": "On alloys and other crystals with few anions or none in our tests, it missed measured formation enthalpies by 0.05 eV per atom and volumes by 1.5% on average. Its competing phases and elements may have used any of our builds. Put on one zero, their energies agreed within 0.13 meV per atom in nine of ten, but about one magnetic run in fifty ended in another state."}, "notes": ["A learned potential took the relaxation's first steps, and DFT finished it. No distortion of lower symmetry was looked for, except any that an order of spins or orbitals brings, so the crystal may be unstable against one.", "The values with spin–orbit coupling rest on a further run, with no atom moved and the spins started along c. All the others leave it out.", "The hull is built from a list of measured and predicted phases of these elements, in the same method. Most of those were relaxed by a learned potential and then loosely by DFT, which in a few left the potential's cell as it was.", "In our tests the cohesive energies of 22 transition metals missed by 0.4 eV per atom on average, and a compound carries its elements' errors in proportion.", "The states at the Fermi level are averaged over about 0.1 eV.", "A label such as Ag1 counts that element's sites, in the structure's order.", "The formation energy is relative to hcp Hf, ω-Ti (lower in r²SCAN than its usual form) and fcc Ag.", "Our list of phases has no other structure of this formula, so none was compared."], "caution": "Some of these results are doubtful; see the notes after them.", "structure": {"cell": {"a": 3.36, "c": 6.436}, "sites": [["Hf", "1a", 0, 0, 0], ["Ti", "1b", 0.5, 0.5, 0.2709], ["Ag", "1a", 0, 0, 0.5018], ["Ag", "1b", 0.5, 0.5, 0.7425]], "relaxed_in": "r²SCAN", "before_relaxation": {"source": "a calculated one from the Open Quantum Materials Database", "space_group": "P4mm", "cell": {"a": 3.354, "c": 6.485}, "sites": [["Hf", "1a", 0, 0, 0], ["Ti", "1b", 0.5, 0.5, 0.2657], ["Ag", "1a", 0, 0, 0.4955], ["Ag", "1b", 0.5, 0.5, 0.7417]]}}, "values": {"formation_energy_eV_per_atom": -0.065, "energy_above_hull_meV_per_atom": 17, "cohesive_energy_eV_per_atom": 4.26, "band_gap_eV": 0.0, "states_at_fermi_level_per_eV_per_atom": 0.59, "unenhanced_sommerfeld_coefficient_mJ_per_K2_per_mol_of_atoms": 1.39, "density_g_per_cm3": 10.11, "volume_Å3_per_atom": 18.16, "magnetic_order": "antiferromagnetic", "kind_of_order_is_decided_in_this_method": true, "net_moment_μB_per_formula_unit": 0.0, "formation_energy_with_spin_orbit_eV_per_atom": -0.069, "band_gap_with_spin_orbit_eV": 0.0, "states_at_fermi_level_with_spin_orbit_per_eV_per_atom": 0.57, "dimensions_of_bonding": 3, "is_polar": true, "nearest_neighbours_Å": {"Ti–Ag": 2.8, "Ag–Ag": 2.84, "Hf–Ag": 2.9}, "neighbours": {"Hf": "6 Ag (4 at 2.90, 1 at 3.21 and 1 at 3.23 Å), 4 Ti at 2.95 Å and 4 Hf at 3.36 Å", "Ti": "6 Ag (4 at 2.80, 1 at 3.04 and 1 at 3.40 Å), 4 Hf at 2.95 Å and 4 Ti at 3.36 Å", "Ag1": "4 Ti at 2.80 Å, 4 Ag at 2.84 Å and 2 Hf at 3.21 and 3.23 Å", "Ag2": "8 Ag (4 at 2.84 and 4 at 3.36 Å), 4 Hf at 2.90 Å and 2 Ti at 3.04 and 3.40 Å"}, "lowest_mixture_of_other_formulas": [{"formula": "HfAg", "space_group": "P4/nmm", "share_of_atoms": 0.5, "formation_energy_eV_per_atom": -0.11, "structure_is_from": "the Materials Project"}, {"formula": "TiAg", "space_group": "P4/nmm", "share_of_atoms": 0.5, "formation_energy_eV_per_atom": -0.054, "structure_is_from": "the Materials Project"}], "energy_above_that_mixture_meV_per_atom": 17}, "notes_on_the_results": {"notes": ["Only some starts reach its moments, and DFT often gives such a metal moments that the real one lacks, so this one's may not be real."]}, "run_times": {"relaxation_and_ground_state": ["The learned potential PET-MAD, first guess at the structure, which DFT may not use (4 atoms): 12 s on 4 vCPUs (AMD EPYC).", "r²SCAN single point, 13 runs: from 7 s (4 atoms, 128 k-points, spin-polarised) to 34 s (8 atoms, 256 k-points, spin-polarised, light settings) on 4 vCPUs (AMD EPYC), summing to 3.4 min.", "r²SCAN single point (8 atoms, 1,568 k-points, spin-polarised): 22 s on 16 vCPUs (AMD EPYC).", "r²SCAN relaxation, 2 runs (4 atoms, 512 k-points, 5 steps): 14 s each on 4 vCPUs (AMD EPYC).", "r²SCAN relaxation, 3 runs: from 13 s (4 atoms, 3,136 k-points, 4 steps) to 65 s (8 atoms, 1,568 k-points, spin-polarised, 6 steps) on 16 vCPUs (AMD EPYC), summing to 94 s.", "r²SCAN single point with band energies (8 atoms, 1,568 k-points, bands at 153 k-points, spin-polarised): 44 s on 16 vCPUs (AMD EPYC).", "r²SCAN single point with density of states (8 atoms, 147 k-points, 1,176-point k-mesh for the density of states, spin-polarised): 16 s on 16 vCPUs (AMD EPYC).", "r²SCAN+SOC single point with density of states (8 atoms, 147 k-points, 1,176-point k-mesh for the density of states): 29 s on 16 vCPUs (AMD EPYC).", "Together these used 71 vCPU-minutes."]}}